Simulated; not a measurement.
{"formula": "LaTaON2", "space_group": "P1", "property": "effective masses", "method": {"name": "r²SCAN without spin–orbit coupling or phonons, as the bare bands' conductivity masses, averaged over each edge's carriers at 300 K", "program": "The DFT code and BoltzTraP2 26.3.1", "known_error": "In our tests against HSE06 with spin–orbit coupling, r²SCAN's mean masses were 8% off for the electrons of 12 semiconductors and 13% off for the holes of nine, which were mostly too light."}, "notes": ["A carrier's mass is the harmonic mean over directions.", "The distance to the next band is the least at one k-point, among the states within 0.1 eV of the edge.", "Spin–orbit coupling on its heavy atoms can change the masses markedly.", "The remaining notes are on the crystal's structure and ground state.", "The gap in r²SCAN is typically 20 to 30% too narrow, by our tests."], "caution": "The crystal's structure or ground state is in some doubt; see the notes after the results.", "values": {"electron_mass_mₑ": 0.55, "electron_masses_by_direction_mₑ": {"at 9° from [01−1]": 0.45, "at 6° from [011]": 0.5, "at 11° from a": 0.84}, "electron_density_of_states_mass_mₑ": 0.53, "effective_density_of_conduction_states_at_300_K_per_cm3": 9.7e+18, "conduction_bottom_at": "Γ", "distance_to_the_next_conduction_band_eV": 0.1, "hole_mass_mₑ": 2.5, "hole_masses_by_direction_mₑ": {"at 3° from a": 1.7, "at 2° from [011]": 1.9, "at 2° from [01−1]": 12}, "hole_density_of_states_mass_mₑ": 3.7, "effective_density_of_valence_states_at_300_K_per_cm3": 1.8e+20, "valence_top_at": "Γ", "distance_to_the_next_valence_band_eV": 0.03}, "structure": {"cell": {"a": 5.764, "b": 9.883, "c": 9.885, "alpha": 108.97, "beta": 90.03, "gamma": 90.04}, "sites": [["La", "1a", 0, 0, 0], ["La", "1a", 0.0024, 0.5029, 0.5033], ["La", "1a", 0.4836, 0.7467, 0.745], ["La", "1a", 0.4877, 0.2481, 0.2481], ["La", "1a", 0.4984, 0.4823, 0.9823], ["La", "1a", 0.5035, 0.9808, 0.4809], ["La", "1a", 0.9838, 0.234, 0.7333], ["La", "1a", 0.9869, 0.7385, 0.2375], ["Ta", "1a", 0.0036, 0.3776, 0.1215], ["Ta", "1a", 0.0071, 0.1151, 0.3694], ["Ta", "1a", 0.0065, 0.8656, 0.6061], ["Ta", "1a", 0.474, 0.1131, 0.872], ["Ta", "1a", 0.5042, 0.3621, 0.6047], ["Ta", "1a", 0.5064, 0.611, 0.3667], ["Ta", "1a", 0.5059, 0.8756, 0.1174], ["Ta", "1a", 0.9737, 0.612, 0.872], ["O", "1a", 0.2195, 0.7739, 0.9666], ["O", "1a", 0.252, 0.5351, 0.7283], ["O", "1a", 0.4013, 0.7437, 0.2345], ["O", "1a", 0.4048, 0.2597, 0.7489], ["O", "1a", 0.7157, 0.0161, 0.7074], ["O", "1a", 0.7541, 0.2535, 0.9483], ["O", "1a", 0.9011, 0.2314, 0.2217], ["O", "1a", 0.9049, 0.747, 0.7366], ["N", "1a", 0.057, 0.9985, 0.4926], ["N", "1a", 0.0614, 0.4971, 0.9909], ["N", "1a", 0.2098, 0.2773, 0.4809], ["N", "1a", 0.2102, 0.4823, 0.2694], ["N", "1a", 0.2207, 0.9862, 0.7662], ["N", "1a", 0.2442, 0.0184, 0.2228], ["N", "1a", 0.2471, 0.7348, 0.5146], ["N", "1a", 0.2566, 0.2334, 0.0173], ["N", "1a", 0.5562, 0.4927, 0.4879], ["N", "1a", 0.5625, 0.9901, 0.9827], ["N", "1a", 0.7102, 0.4984, 0.205], ["N", "1a", 0.7115, 0.2157, 0.4969], ["N", "1a", 0.7217, 0.7154, 0.9996], ["N", "1a", 0.7447, 0.7587, 0.461], ["N", "1a", 0.7445, 0.965, 0.2507], ["N", "1a", 0.7568, 0.4678, 0.7479]], "relaxed_in": "r²SCAN", "starting_structure": "a calculated one from the Open Quantum Materials Database"}, "ground_state": {"method": "r²SCAN", "program": "dft", "energy_above_hull_meV_per_atom": 0, "magnetic_order": "none"}, "notes_on_the_results": {"notes": ["The remaining notes are on the crystal's structure and ground state.", "Learned potentials relaxed some other structures of this formula and put them higher, and DFT didn't calculate them, so one may still be lower."]}, "run_times": {"this_property": ["r²SCAN single point with band energies, 5 runs (40 atoms, 16 k-points): from 98 s (bands at 61 k-points) to 6.9 min (bands at 320 k-points) on 16 vCPUs (Intel Xeon), summing to 25 min.", "BoltzTraP2, band interpolation and Boltzmann transport (40 atoms, 9 bands, 587 irreducible k-points): 6 s on 4 vCPUs (AMD EPYC).", "Together these used 6.8 vCPU-hours."]}}